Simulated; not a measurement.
{"formula": "CaTa2O6", "space_group": "Fm-3m", "property": "relaxed structure and formation energy", "method": {"name": "r²SCAN", "program": "dft", "known_error": "On oxides and halides in our tests, it missed measured formation enthalpies by 0.07 eV per atom and volumes by 1% on average. Its competing phases and elements may have used any of our builds. Put on one zero, their energies agreed within 0.13 meV per atom in nine of ten, but about one magnetic run in fifty ended in another state."}, "notes": ["A learned potential took the relaxation's first steps, and DFT finished it. No distortion of lower symmetry was looked for, except any that an order of spins or orbitals brings, so the crystal may be unstable against one.", "The values with spin–orbit coupling rest on a further run, with no atom moved. All the others leave it out.", "The hull is built from a list of measured and predicted phases of these elements, in the same method. Most of those were relaxed by a learned potential and then loosely by DFT, which in a few left the potential's cell as it was.", "In our tests the cohesive energies of 22 transition metals missed by 0.4 eV per atom on average, and a compound carries its elements' errors in proportion.", "The formation energy is relative to fcc Ca, bcc Ta and O₂ molecules.", "The gap in r²SCAN is typically 20 to 30% too narrow, by our tests.", "With spin–orbit coupling a gap in r²SCAN is usually too narrow, so it needn't be nearer the real one than the gap without."], "structure": {"cell": {"a": 7.864}, "sites": [["Ca", "4a", 0, 0, 0], ["Ta", "8c", 0.25, 0.25, 0.25], ["O", "24d", 0, 0.25, 0.25]], "relaxed_in": "r²SCAN", "before_relaxation": {"source": "a calculated one from the Materials Project", "space_group": "Fm-3m", "cell": {"a": 7.934}, "sites": [["Ca", "4a", 0, 0, 0], ["Ta", "8c", 0.25, 0.25, 0.25], ["O", "24d", 0, 0.25, 0.25]]}}, "values": {"formation_energy_eV_per_atom": -3.172, "energy_above_hull_meV_per_atom": 119, "cohesive_energy_eV_per_atom": 7.07, "band_gap_eV": 2.63, "gap_is_direct": true, "least_direct_gap_eV": 2.63, "density_g_per_cm3": 6.8, "volume_Å3_per_atom": 13.51, "magnetic_order": "none", "formation_energy_with_spin_orbit_eV_per_atom": -3.169, "band_gap_with_spin_orbit_eV": 2.5, "least_direct_gap_with_spin_orbit_eV": 2.5, "dimensions_of_bonding": 3, "is_polar": false, "nearest_neighbours_Å": {"Ta–O": 1.97, "Ca–O": 2.78}, "neighbours": {"Ca": "12 O at 2.78 Å [CaO₁₂ cuboctahedron]", "Ta": "6 O at 1.97 Å [TaO₆ octahedron]", "O": "2 Ta at 1.97 Å (180° apart) and 2 Ca at 2.78 Å"}, "shortest_distances_of_other_pairs_Å": {"Ca–Ta": 3.41, "Ta–Ta": 3.93}, "lowest_mixture_of_other_formulas": [{"formula": "CaTa4O11", "space_group": "P6_322", "share_of_atoms": 0.593, "formation_energy_eV_per_atom": -3.216, "structure_is_from": "the Materials Project"}, {"formula": "Ca2Ta2O7", "space_group": "P2_1", "share_of_atoms": 0.407, "formation_energy_eV_per_atom": -3.328, "structure_is_by_analogy": true}], "energy_above_that_mixture_meV_per_atom": 90}, "measured": ["Measured on CaTa2O6 (phase not stated): band gap 4.0 eV.", "Measured on CaTa2O6 (Pnma): volume 12.41 Å³/atom (diffraction)."], "notes_on_the_results": {"notes": ["Through its 12 O, Ca shares faces with 8 Ta, and corners with 12 Ca. Through its 6 O, Ta shares faces with 4 Ca, and corners with 6 Ta (Ta–O–Ta 180°).", "The crystal lies 119 meV per atom above another structure of this formula, a measured one (COD 9012587) in space group Pnma. That structure has a formation energy of −3.290 eV per atom and 12.4 Å³ per atom, and is listed with 36 atoms in its primitive cell. On its own mesh of k-points, that structure's gap is 4.1 eV in r²SCAN.", "No moments survive from a start with parallel spins.", "The band gap is direct, at Γ."]}, "run_times": {"relaxation_and_ground_state": ["The learned potential PET-MAD, first guess at the structure, which DFT may not use (9 atoms): 10 s on 4 vCPUs (Intel Xeon).", "r²SCAN single point, 3 runs (9 atoms): from 7 s (4×4×4 k-mesh) to 10 s (7×7×7 k-mesh) on 4 vCPUs (Intel Xeon), summing to 26 s.", "r²SCAN relaxation (9 atoms, 4×4×4 k-mesh, 4 steps): 10 s on 4 vCPUs (Intel Xeon).", "r²SCAN single point with band energies, 2 runs (9 atoms, 4×4×4 k-mesh): 7 s (bands at 2 k-points) and 13 s (bands at 32 k-points) on 4 vCPUs (Intel Xeon).", "r²SCAN+SOC single point with band energies (9 atoms, 4×4×4 k-mesh, bands at 5 k-points): 12 s on 4 vCPUs (Intel Xeon).", "r²SCAN+SOC single point with band energies (9 atoms, 4×4×4 k-mesh, with a search for the band edges over many further k-points): 8 s on 16 vCPUs (Intel Xeon).", "Together these used 7.3 vCPU-minutes."]}}